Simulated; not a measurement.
{"formula": "SrScIrO6", "space_group": "P312", "property": "magnetic ordering temperature, exchange couplings and magnons", "method": {"name": "r²SCAN linear response, with a classical Monte Carlo", "program": "The DFT code and UppASD 6.0.2"}, "notes": ["These values belong to the calculated collinear order, which may well not be the real one, and another order would have others.", "The spins are turned slightly, with all the electrons free to relax, and the energy is mapped on E = −Σ J e·e over pairs of unit vectors, so a positive J favours parallel spins.", "The Curie–Weiss temperature is much rougher than an ordering temperature, and can have the wrong sign where couplings compete.", "A coupling's neighbours are the number of such pairs that an atom of its first site has, on average.", "The values leave out spin–orbit coupling.", "The remaining notes are on the crystal's structure and ground state.", "Without a U, r²SCAN can turn an insulating oxide or halide with moments into a metal.", "The magnetic orders were compared without spin–orbit coupling, which is strong on Ir, and can change which is lowest.", "r²SCAN can give a metal moments that are too large, or that the real one lacks, and can choose the wrong order."], "caution": "Some of these results are doubtful; see the notes after them.", "structure": {"cell": {"a": 5.303, "c": 5.278}, "sites": [["Sr", "1a", 0, 0, 0], ["Sc", "1d", "1/3", "2/3", 0.5], ["Ir", "1f", "2/3", "1/3", 0.5], ["O", "6l", 0.3852, 0.0274, 0.7041]], "relaxed_in": "r²SCAN", "starting_structure": "a calculated one from the Alexandria database"}, "values": {"curie_temperature_K": 146, "mean_field_temperature_K": 201, "curie_weiss_temperature_K": 201, "model_keeps_the_order": true, "magnon_bandwidth_meV": 92, "spin_wave_stiffness_meV_Å2": 210, "exchange_stiffness_pJ_per_m": 1.3, "mean_spins_with_what_they_induce_μB": {"Ir": 2.0}, "chief_couplings": [{"pair": "Ir–Ir", "distance_Å": 5.28, "neighbours": 2, "J_meV": 11.1}, {"pair": "Ir–Ir", "distance_Å": 5.3, "neighbours": 6, "J_meV": 5.0}, {"pair": "Ir–Ir", "distance_Å": 7.48, "neighbours": 6, "J_meV": 1.5}, {"pair": "Ir–Ir", "distance_Å": 7.48, "neighbours": 6, "J_meV": -1.0}, {"pair": "Ir–Ir", "distance_Å": 9.18, "neighbours": 6, "J_meV": -0.17}, {"pair": "Ir–Ir", "distance_Å": 10.6, "neighbours": 6, "J_meV": -0.26}, {"pair": "Ir–Ir", "distance_Å": 10.6, "neighbours": 12, "J_meV": 0.01}]}, "ground_state": {"method": "r²SCAN", "program": "dft", "energy_above_hull_meV_per_atom": 92, "magnetic_order": "ferromagnetic"}, "notes_on_the_results": {"notes": ["An oxide or a halide without a gap is often a false metal, whose couplings can be far from the real crystal's.", "In this calculation it is a metal. The moment on O (0.14 μB) counts as induced, and not as a spin. Induced moments are by Hirshfeld's partitioning.", "All of one atom's couplings add up to: Ir +52.0 meV. The model fades them out between 12 and 24 Å, and each sum is of the faded ones, though the chief couplings are given whole.", "In the model this order is stable against every small turn, so no spiral, canting or other order lies lower.", "The magnons are from linear spin-wave theory without anisotropy. Their stiffness is the geometric mean of three principal values that run from 170 to 310 meV Å². The higher magnons would be broadened by the electrons' spin flips.", "The response is on a k-mesh of 1,000 points, with a smearing of 0.1 eV.", "A metal's distant couplings converge slowly. In our test on 142 metals of up to 16 atoms, by the force theorem, a k-mesh 1.5 times as fine, with the couplings faded out by 36 Å, changed the mean-field temperature by a median 1%. It changed those stiffnesses and magnon speeds that we would give as values by a median 3%, and one in ten by over 14%, and it reversed the order's stability against small turns in 9 of the metals.", "The remaining notes are on the crystal's structure and ground state.", "The Ir ions lie on a symmetry axis and, by a rough count from the net moment, may have their d level partly filled. Uniform strains that split it led to no clearly lower state, but no run started from a Jahn–Teller distortion that alternates from ion to ion. So r²SCAN could have missed a gap that needs such a distortion, or an order of the orbitals or charges."]}, "run_times": {"this_property": ["r²SCAN single point (9 atoms, 5×5×5 k-mesh, spin-polarised, light settings): 8 s on 4 vCPUs (AMD EPYC).", "r²SCAN single point with exchange couplings (9 atoms, 10×10×10 k-mesh, spin-polarised): 6.6 min on 8 vCPUs (Intel Xeon).", "UppASD, classical Heisenberg Monte Carlo temperature scan with the model's ground state and spin waves (1 spin and 226 couplings per cell, supercells of some thousands of spins): 2.8 min on 2 vCPUs (Intel Xeon).", "Together these used 59 vCPU-minutes."]}}